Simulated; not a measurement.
{"formula": "Y2HfO5", "space_group": "C2/c", "property": "dielectric response", "method": {"name": "r²SCAN perturbation theory, at 0 K", "program": "dft", "known_error": "In our tests against measurements, in r²SCAN, electronic permittivities under 5, in transition metals' compounds, were typically 10% off (4 crystals), and static ones under 20 were 4% off (85, mostly measured at room temperature)."}, "notes": ["The indices and the reflectance, at normal incidence, hold well below the gap and above the vibrations, and the polarisability is by Clausius and Mossotti's relation. A single permittivity is a mean over directions, and the single index and the reflectance follow from the mean electronic permittivity. The principal indices are listed lowest first, and the birefringence is their spread.", "Tensors have x along a and y in the plane of a and b, and a Born tensor is that of the atom at its site's listed position, with a row for each direction of the field. An element's sites are numbered in the structure's order.", "The listed frequencies are harmonic, at Γ and transverse, with each degenerate set given once. Stability away from Γ wasn't calculated.", "The values leave out spin–orbit coupling.", "The remaining notes are on the crystal's structure and ground state.", "The gap in r²SCAN is typically 20 to 30% too narrow, by our tests."], "caution": "The crystal's structure or ground state is in some doubt; see the notes after the results.", "values": {"static_permittivity": 18.2, "electronic_permittivity": 3.93, "ionic_permittivity": 14.3, "refractive_index": 1.98, "principal_refractive_indices": [1.943, 1.981, 2.02], "birefringence": 0.076, "reflectance_below_the_gap": 0.108, "electronic_polarisability_Å3_per_formula_unit": 13.3, "static_permittivity_tensor": [[15.0, 0, -1.1], [0, 21.4, 0], [-1.1, 0, 18.3]], "electronic_permittivity_tensor": [[3.92, 0, -0.01], [0, 4.08, 0], [-0.01, 0, 3.78]], "born_charges_e": [{"site": "Y", "mean": 3.78, "tensor": [[3.92, -0.19, -0.02], [-0.16, 3.9, 0.1], [-0.07, -0.02, 3.52]]}, {"site": "Hf", "mean": 5.21, "tensor": [[4.83, -0.38, 0], [-0.16, 5.77, 0.03], [0.12, 0.07, 5.03]]}, {"site": "O1", "mean": -2.59, "tensor": [[-2.09, 0, 0.83], [0, -2.59, 0], [0.92, 0, -3.09]]}, {"site": "O2", "mean": -2.54, "tensor": [[-2.13, -0.66, 0.38], [-0.72, -2.91, 0.15], [0.38, 0.26, -2.57]]}, {"site": "O3", "mean": -2.55, "tensor": [[-3.15, 0.18, -0.78], [0.16, -2.58, -0.38], [-0.82, -0.39, -1.92]]}], "infrared_active_frequencies_cm-1": [97, 106, 127, 142, 167, 178, 187, 187, 212, 234, 237, 258, 305, 331, 344, 360, 402, 413, 464, 465, 493, 507, 597, 607], "permittivity_that_each_adds": [0.28, 0.74, 0.38, 0.46, 0.04, 1.74, 0.54, 0.95, 1.61, 0.9, 0.25, 0.46, 0.24, 0.66, 1.46, 1.42, 0.36, 0.89, 0.0, 0.45, 0.1, 0.24, 0.08, 0.04], "other_optical_frequencies_cm-1": [99, 108, 151, 166, 218, 224, 248, 266, 296, 346, 378, 388, 423, 448, 482, 514, 535, 536, 553, 670, 717], "highest_polar_longitudinal_frequency_cm-1": 708}, "structure": {"cell": {"a": 11.781, "b": 5.483, "c": 7.63, "beta": 113.63}, "sites": [["Y", "8f", 0.1397, 0.4939, 0.2527], ["Hf", "4a", 0, 0, 0], ["O", "4e", 0, 0.1773, 0.25], ["O", "8f", 0.0747, 0.3261, 0.9573], ["O", "8f", 0.174, 0.1541, 0.6461]], "relaxed_in": "r²SCAN", "starting_structure": "a calculated one from the Materials Project"}, "ground_state": {"method": "r²SCAN", "program": "dft", "energy_above_hull_meV_per_atom": 65, "magnetic_order": "none"}, "notes_on_the_results": {"notes": ["Of the 14.3 that the ions add to the mean permittivity, 1.74 comes from the vibration at 178 cm⁻¹ (kinetic energy 65% O, 18% Y and 17% Hf), 1.61 from that at 212 cm⁻¹ (62% O and 29% Y) and 1.46 from that at 344 cm⁻¹ (90% O). The lowest vibration that adds 0.1 or more is at 97 cm⁻¹ (59% Hf and 37% Y), and adds 0.28. The polar vibrations' mean frequency, weighted by what each adds and taken over inverse squares, is 203 cm⁻¹.", "The lowest optical vibration's kinetic energy is 59% Hf and 37% Y, and the highest one's 99% O.", "The structure's symmetry forbids piezoelectricity.", "The remaining notes are on the crystal's structure and ground state.", "Another structure of this formula, one from the Materials Project in space group Pnma, lies 33 meV per atom below the crystal."]}, "run_times": {"this_property": ["r²SCAN DFPT Γ-point phonons, permittivity and Born charges with their ground state (16 atoms, 45 k-points, further k-points of its own for the field's response): 45 s on 16 vCPUs (Intel Xeon)."]}}